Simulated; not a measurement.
{"formula": "Ag2In2Se3S", "space_group": "C2", "property": "point defect", "of": {"defect": "Cr on In's site"}, "method": {"name": "r²SCAN+rVV10 supercell at one k-point, searched from several starting structures in PBEsol, corrected for its size, and set against HSE06's band edges", "program": "VASP 6.6.1, with our DFT code for the band edges and the permittivity, and pydefect 0.10.1 for the correction", "known_error": "Twenty-nine levels of Ti to Cu, nearly all in tetrahedral semiconductors, were 0.2 eV from measured ones on average, but both in gaps of over 3.5 eV were 0.8 too high; formation energies were 0.5 eV off for Schottky and Frenkel pairs, nearly all in halides, and a like calculation of neutral oxygen vacancies was 0.8 eV off."}, "notes": ["Charges from +3 to −3 were calculated, in a supercell of 48 atoms whose images lie 11.3 Å apart. There, at one mean-value k-point, away from Γ, VASP relaxed 37 defect structures with PBEsol, and then, with r²SCAN+rVV10, the best at each charge that the defect held. A relaxation stops, often at its first step in the second functional, once it is predicted to gain under 4 meV more in the first or 8 meV in the second, and that gain is counted. One that runs out of steps may have up to 50 meV left. The size correction (after Kumagai and Oba) uses a static permittivity of 10.5 to 11.5 by axis.", "Where Cr has a partly filled d or f shell, its levels are less sure, since r²SCAN misplaces such a shell.", "The remaining notes are on the crystal's structure and ground state.", "r²SCAN+rVV10 puts Cu's and Ag's filled d levels too high, so such a compound's gap is typically 0.6 to 1.1 eV too narrow, and can close."], "caution": "Some of these results are doubtful; see the notes after them.", "structure": {"cell": {"a": 13.032, "b": 6.131, "c": 5.966, "beta": 117.44}, "sites": [["Ag", "4c", 0.1118, 0, 0.8065], ["In", "4c", 0.1266, 0.5084, 0.3721], ["Se", "2a", 0, 0.7637, 0], ["Se", "4c", 0.2403, 0.2386, 0.2365], ["S", "2b", 0, 0.292, 0.5]], "relaxed_in": "r²SCAN+rVV10", "starting_structure": "a calculated one, made by putting other elements into a structure from the Materials Project or the Crystallography Open Database and relaxing it with the learned potential PET-OMat"}, "values": {"host_band_gap_eV": 1.17, "stable_charges": [1, 0], "transition_levels": [{"charges": "+1/0", "above_valence_band_eV": 0.49, "below_conduction_band_eV": 0.67}], "formation_energy_with_fermi_level_at_valence_band_top_eV": {"+2": 1.64, "+1": 1.09, "0": 1.58, "-1": 2.87, "-2": 4.86}, "formation_energy_with_fermi_level_in_mid_gap_eV": 1.58, "growth_for_these_energies": {"favours_the_defect": "most", "chemical_potentials_from_elements_at_0_K_eV": {"Cr": -2.04, "In": -1.25}, "in_equilibrium_with": ["solid Ag₂Se from the Materials Project", "solid AgInSe₂ from the Materials Project", "solid AgInCr₄S₈ from the Materials Project"]}, "unpaired_electrons": {"+1": 2, "0": 3}, "capture_of_a_carrier": {"charge_before": 1, "captures": "electron", "zero_phonon_line_eV": 0.67, "relaxation_energy_eV": 0.25, "mean_phonon_energy_meV": 26, "huang_rhys_factor": 9.6, "classical_barrier_to_nonradiative_capture_eV": 0.18, "emission_peak_if_radiative_eV": 0.43, "emission_width_at_300_K_eV": 0.28}}, "ground_state": {"method": "r²SCAN+rVV10", "program": "our DFT code", "energy_above_hull_meV_per_atom": 2, "magnetic_order": "none"}, "notes_on_the_results": {"notes": ["Aligned by the mean electrostatic potential, HSE06's valence-band top lies 0.36 eV below r²SCAN+rVV10's, and its conduction-band bottom 0.22 eV above r²SCAN+rVV10's, whose gap is 0.58 eV with the supercell's settings. Unless it is said below, a deep level stays put while those edges move, so its depth changes by that edge's shift.", "No negative state was found to be stable in the gap (though the crossing (0/−1) lies only 0.12 eV inside the conduction band).", "At a charge of +1, with two unpaired electrons and 78% of the atoms' spin on one Cr, it has 1 S at 2.23 Å and 3 Se at 2.38 Å, where In had 1 S at 2.50 Å and 3 Se at 2.59 Å. At a charge of 0, with three unpaired electrons and 88% of the atoms' spin on one Cr, it has 1 S at 2.29 Å and 3 Se at 2.44 Å, where In had 1 S at 2.50 Å and 3 Se at 2.59 Å.", "These energies put the crystal 2 meV per atom above its competing phases of other formulas, which is within the functional's error, so it is taken as level with them, which narrows the chemical potentials' range or fixes them.", "At a charge of +1 the defect can capture an electron from the conduction-band bottom, which frees 0.67 eV. The atoms then move, by 3.9 amu^½ Å in mass-weighted distance, and give 0.25 eV to phonons, so the emission peaks at 0.43 eV. Of that relaxation, 0.06 eV is the correction for the cell's size, mostly for the ions' polarisation beyond it. The motion and its forces are only those within the cell. By the forces that set off that motion, the phonons' mean energy is 26 meV, and so the Huang–Rhys factor is 9.6. That makes the band 0.19 eV wide at half its height in the cold, and 0.28 eV at 300 K. The two states' parabolas cross 0.18 eV up, which is the classical barrier to capture without light. Any error in HSE06's gap passes into these energies. Stiff modes rule the phonons' mean energy, so the Huang–Rhys factor is a lower bound. This isn't the light of a transition within Cr's own d or f shells, which wasn't calculated. In our tests in GaN, this method's emission peaks were 0.15 to 0.9 eV too low.", "With the Fermi level at the valence-band top, the formation energy is 2.32 eV at a charge of +3 and 9.49 eV at −3. By these runs those charges are never stable, and in a larger cell the defect may not keep them.", "At a charge of +2, where it isn't stable, the last carriers may be the band's own, which only so small a cell holds near the defect. Only the nearest neighbours are listed, so longer bonds may be left out."]}, "run_times": {"this_property": ["Our DFT code, r²SCAN single point, 2 runs (8 atoms): 6 s (50 k-points) and 24 s (200 k-points) on 4 vCPUs (AMD EPYC).", "Our DFT code, r²SCAN single point with band energies (8 atoms, 135 k-points, bands at 179 k-points): 15 s on 16 vCPUs (AMD EPYC).", "Our DFT code, r²SCAN single point with band energies, 2 runs (8 atoms): 18 s (135 k-points, bands at 5 k-points) and 23 s (5×5×5 k-mesh, bands at 4 k-points) on 4 vCPUs (AMD EPYC).", "Our DFT code, HSE06 single point (8 atoms, 75 k-points): 78 s on 16 vCPUs (AMD EPYC).", "Our DFT code, r²SCAN DFPT Γ-point phonons, permittivity and Born charges with their ground state (8 atoms, 200 k-points, further k-points of its own for the field's response): 2.3 min on 16 vCPUs (AMD EPYC).", "pydefect, finite-size charge corrections, 40 runs: 2 to 4 s each on 4 vCPUs (AMD EPYC), summing to 1.9 min.", "Its runs, timed or not, include those on the perfect crystal, and any on an element, but not those behind its hull of competing phases."]}}